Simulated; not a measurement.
{"series": "Responses to fields and strains: HfO2 with n Ba on cation sites and n anion vacancies, in a cell of 32 formula units, as a (001) film at -2% strain", "what_changes": "the number n", "about": "These values are gathered from the members' own records, and the series may have further members that aren't given here. A pair of members is compared in the methods that have both. The methods disagree on it if two put it in opposite orders, each by more than any stated margin, and it's otherwise too close to tell if one is within that margin. Signs are counted likewise. A percentage is null where the mean size is within the margin. Agreement between methods doesn't show that they're right.", "quantities": [{"quantity": "the polar phase's static permittivity normal to the film", "methods_and_checks": ["DFT, for one domain at 0 K, from structures that the learned potential PET-MAD proposed. Each functional has its own relaxations. Against measurements, the static permittivity of stress-free cells in r²SCAN+rVV10 had errors of −31 to +145% (8 values) in HfO2 and its alloys and −11 to +27% (6 values) in ZrO2 and its alloys."], "members": [{"member": "n = 0 (Hf32O64)", "r²SCAN+rVV10": 20.4, "r²SCAN": 20.9, "PBEsol": 21.3, "LDA": 20.2}, {"member": "n = 1 (Hf31BaO63)", "r²SCAN+rVV10": 21.5, "r²SCAN": 21.9, "PBEsol": 22.4, "LDA": 21.4}, {"member": "n = 2 (Hf30Ba2O62)", "r²SCAN+rVV10": 22.7, "r²SCAN": 23.1, "PBEsol": 23.6, "LDA": 22.5}], "agreement": {"margin": 0.2, "all methods": {"on_each_member's_sign": {"agree": 3, "disagree": 0}, "on_each_pair's_order": {"agree": 3, "disagree": 0}}, "r²SCAN against r²SCAN+rVV10": {"on_each_member's_sign": {"agree": 3, "disagree": 0}, "on_each_pair's_order": {"agree": 3, "disagree": 0}, "mean_difference": 0.433, "mean_absolute_difference_as_percent_of_the_mean_size": 2.0, "mean_absolute_difference_in_changes_between_members_as_percent_of_their_mean_size": 4.3}, "PBEsol against r²SCAN+rVV10": {"on_each_member's_sign": {"agree": 3, "disagree": 0}, "on_each_pair's_order": {"agree": 3, "disagree": 0}, "mean_difference": 0.9, "mean_absolute_difference_as_percent_of_the_mean_size": 4.2, "mean_absolute_difference_in_changes_between_members_as_percent_of_their_mean_size": 0.0}, "LDA against r²SCAN+rVV10": {"on_each_member's_sign": {"agree": 3, "disagree": 0}, "on_each_pair's_order": {"agree": 3, "disagree": 0}, "mean_difference": -0.167, "mean_absolute_difference_as_percent_of_the_mean_size": 0.8, "mean_absolute_difference_in_changes_between_members_as_percent_of_their_mean_size": 4.3}}}, {"quantity": "the polar phase's e33, in C/m²", "methods_and_checks": ["DFT, for one domain at 0 K, from structures that the learned potential PET-MAD proposed. Each functional has its own relaxations. Signs are for an axis along the polarisation, as counted from the fluorite structure. This quantity wasn't checked against measurements in HfO2 or ZrO2."], "members": [{"member": "n = 0 (Hf32O64)", "r²SCAN+rVV10": -0.82, "r²SCAN": -0.65, "PBEsol": -0.75, "LDA": -0.92}, {"member": "n = 1 (Hf31BaO63)", "r²SCAN+rVV10": -0.89, "r²SCAN": -0.7, "PBEsol": -0.83, "LDA": -1.06}, {"member": "n = 2 (Hf30Ba2O62)", "r²SCAN": -0.77, "PBEsol": -0.93, "LDA": -1.17}]}, {"quantity": "the polar phase's d33 with its plane clamped, in pm/V", "methods_and_checks": ["DFT, for one domain at 0 K, from structures that the learned potential PET-MAD proposed. Each functional has its own relaxations. Signs are for an axis along the polarisation, as counted from the fluorite structure. This quantity wasn't checked against measurements in HfO2 or ZrO2."], "members": [{"member": "n = 0 (Hf32O64)", "r²SCAN+rVV10": -1.87, "r²SCAN": -1.47, "PBEsol": -1.77, "LDA": -2.09}, {"member": "n = 1 (Hf31BaO63)", "r²SCAN+rVV10": -2.19, "r²SCAN": -1.72, "PBEsol": -2.14, "LDA": -2.62}, {"member": "n = 2 (Hf30Ba2O62)", "r²SCAN": -2.1, "PBEsol": -2.64, "LDA": -3.2}]}, {"quantity": "the tetragonal phase's static permittivity normal to the film, with its fourfold axis along the film's normal", "methods_and_checks": ["DFT, for one domain at 0 K, from structures that the learned potential PET-MAD proposed. Each functional has its own relaxations. Against measurements, the static permittivity of stress-free cells in r²SCAN+rVV10 had errors of −31 to +145% (8 values) in HfO2 and its alloys and −11 to +27% (6 values) in ZrO2 and its alloys."], "members": [{"member": "n = 0 (Hf32O64)", "r²SCAN+rVV10": 16.5, "r²SCAN": 16.4, "PBEsol": 17.6, "LDA": 17.8}, {"member": "n = 2 (Hf30Ba2O62)", "note": "In every method the tetragonal cell has distorted with the cell's own period, and only 31 to 36% of the Hf and Zr that could have eight bonds keep them. That can halve its permittivity.", "r²SCAN+rVV10": 22.1, "r²SCAN": 22.3, "PBEsol": 23.7, "LDA": 23.0}], "agreement": {"margin": 0.2, "all methods": {"on_each_member's_sign": {"agree": 2, "disagree": 0}, "on_each_pair's_order": {"agree": 1, "disagree": 0}}, "r²SCAN against r²SCAN+rVV10": {"on_each_member's_sign": {"agree": 2, "disagree": 0}, "on_each_pair's_order": {"agree": 1, "disagree": 0}, "mean_difference": 0.05, "mean_absolute_difference_as_percent_of_the_mean_size": 0.8, "mean_absolute_difference_in_changes_between_members_as_percent_of_their_mean_size": 5.4}, "PBEsol against r²SCAN+rVV10": {"on_each_member's_sign": {"agree": 2, "disagree": 0}, "on_each_pair's_order": {"agree": 1, "disagree": 0}, "mean_difference": 1.35, "mean_absolute_difference_as_percent_of_the_mean_size": 7.0, "mean_absolute_difference_in_changes_between_members_as_percent_of_their_mean_size": 8.9}, "LDA against r²SCAN+rVV10": {"on_each_member's_sign": {"agree": 2, "disagree": 0}, "on_each_pair's_order": {"agree": 1, "disagree": 0}, "mean_difference": 1.1, "mean_absolute_difference_as_percent_of_the_mean_size": 5.7, "mean_absolute_difference_in_changes_between_members_as_percent_of_their_mean_size": 7.1}}}, {"quantity": "the monoclinic phase's static permittivity normal to the film, with its long axis (when stress-free) along the film's normal and its twofold axis in the film's plane", "methods_and_checks": ["DFT, for one domain at 0 K, from structures that the learned potential PET-MAD proposed. Each functional has its own relaxations. Against measurements, the static permittivity of stress-free cells in r²SCAN+rVV10 had errors of −31 to +145% (8 values) in HfO2 and its alloys and −11 to +27% (6 values) in ZrO2 and its alloys."], "members": [{"member": "n = 0 (Hf32O64)", "r²SCAN+rVV10": 14.3, "r²SCAN": 14.5, "PBEsol": 14.9, "LDA": 14.2}, {"member": "n = 1 (Hf31BaO63)", "r²SCAN+rVV10": 14.9, "r²SCAN": 15.2, "PBEsol": 15.5, "LDA": 14.8}, {"member": "n = 2 (Hf30Ba2O62)", "note": "In every method the monoclinic cell lies 34 to 36% of the way from the pure phase to the tetragonal phase, so its permittivity can be far from an undistorted one's.", "r²SCAN+rVV10": 17.8, "r²SCAN": 19.8, "PBEsol": 18.0, "LDA": 16.9}], "agreement": {"margin": 0.2, "all methods": {"on_each_member's_sign": {"agree": 3, "disagree": 0}, "on_each_pair's_order": {"agree": 3, "disagree": 0}}, "r²SCAN against r²SCAN+rVV10": {"on_each_member's_sign": {"agree": 3, "disagree": 0}, "on_each_pair's_order": {"agree": 3, "disagree": 0}, "mean_difference": 0.833, "mean_absolute_difference_as_percent_of_the_mean_size": 5.3, "mean_absolute_difference_in_changes_between_members_as_percent_of_their_mean_size": 51.4}, "PBEsol against r²SCAN+rVV10": {"on_each_member's_sign": {"agree": 3, "disagree": 0}, "on_each_pair's_order": {"agree": 3, "disagree": 0}, "mean_difference": 0.467, "mean_absolute_difference_as_percent_of_the_mean_size": 3.0, "mean_absolute_difference_in_changes_between_members_as_percent_of_their_mean_size": 11.4}, "LDA against r²SCAN+rVV10": {"on_each_member's_sign": {"agree": 3, "disagree": 0}, "on_each_pair's_order": {"agree": 3, "disagree": 0}, "mean_difference": -0.367, "mean_absolute_difference_as_percent_of_the_mean_size": 2.3, "mean_absolute_difference_in_changes_between_members_as_percent_of_their_mean_size": 22.9}}}]}